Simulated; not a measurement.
{"formula": "HfAu3", "space_group": "Pmmn", "property": "relaxed structure and ground state", "method": {"name": "AM05", "program": "VASP 6.6.1", "in_general": "The crystal is relaxed with density functional theory in VASP, a plane-wave PAW code, using AM05, a GGA functional, with spin. DFT starts from a learned potential's guess (PET-MAD or PET-OMat) where that lies near the starting structure, and from the starting structure too where the guess goes far. A few collinear magnetic orders are tried wherever a moment survives, and the relaxation keeps the starting symmetry unless such an order lowers it. All this is at 0 K, for perfectly ordered crystals, without zero-point energy, spin–orbit coupling, a Hubbard U or long-range dispersion forces. VASP gives the energies, forces and stresses, and our own optimiser moves the atoms and the cell, with the stress corrected for the finite cutoff."}, "values": {"volume_Å3_per_atom": 17.45, "density_g_per_cm3": 18.31, "formation_energy_eV_per_atom": -0.52, "band_gap_eV": 0.0, "magnetic_order": "none"}, "structure": {"origin_choice": 2, "cell": {"a": 4.774, "b": 5.985, "c": 4.886}, "sites": [["Hf", "2a", 0.25, 0.25, 0.1612], ["Au", "2b", 0.25, 0.75, 0.1583], ["Au", "4e", 0.25, 0.5015, 0.6649]], "relaxed_in": "AM05", "starting_structure": "a calculated one from the Materials Project", "before_relaxation": {"space_group": "Pmmn", "origin_choice": 2, "cell": {"a": 4.835, "b": 6.029, "c": 4.912}, "sites": [["Hf", "2a", 0.25, 0.25, 0.1597], ["Au", "2b", 0.25, 0.75, 0.1541], ["Au", "4e", 0.25, 0.5019, 0.6632]]}}, "notes_on_the_results": {"notes": ["Relaxed HfAu₃: space group Pmmn, 8 atoms in the primitive cell, 17.45 Å³ per atom, 18.31 g/cm³", "Neighbours: Hf has 12 Au at 2.85 to 2.99 Å [anticuboctahedron]. Au1 has 8 Au (2 at 2.83, 2 at 2.89 and 4 at 2.95 Å) and 4 Hf (2 at 2.85 and 2 at 2.99 Å) [anticuboctahedron]. Au2 has 8 Au at 2.83 to 3.01 Å and 4 Hf (1 at 2.85, 1 at 2.88 and 2 at 2.94 Å) [anticuboctahedron].", "Formation energy: −0.520 eV per atom, from hcp Hf (space group P6_3/mmc) and fcc Au (space group Fm-3m).", "Magnetism: no moments. No lower state came from starting with parallel spins.", "Band gap (AM05): none, so it is a metal. The density of states at the Fermi level, averaged over about 0.1 eV, is 0.40 per eV per atom."]}, "run_times": {"this_calculation": ["VASP, AM05 single point, 4 runs (8 atoms): from 41 s (36 k-points, spin-polarised, light settings) to 2.8 min (160 k-points, light settings) on 16 vCPUs, summing to 6.5 min.", "The learned potential PET-OMat, finite-difference Hessian to precondition DFT's relaxation, 2 runs (8 atoms): 10 to 14 s each on 4 vCPUs (AMD EPYC).", "VASP, AM05 relaxation, 2 runs (8 atoms): 2.8 min (150 k-points, 4 steps) and 5.3 min (336 k-points, 5 steps) on 16 vCPUs (Intel Xeon).", "VASP, AM05 single point with band energies (8 atoms, 336 k-points, bands at 174 k-points): 3.1 min on 16 vCPUs (AMD EPYC).", "Together these used 4.8 vCPU-hours."]}}